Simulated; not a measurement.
{"formula": "MgHgSe2", "space_group": "Pmn2_1", "property": "Pockels effect", "method": {"name": "r²SCAN perturbation theory for χ⁽²⁾, the Raman tensors and the Born charges, and r²SCAN+rVV10 finite displacements for the vibrations at Γ, in a clamped cell at 0 K and at low optical frequency", "program": "Our DFT code, with our own scripts for combining those by Veithen, Gonze and Ghosez's formula", "known_error": "In our tests on three crystals whose gaps in r²SCAN are under 1.5 eV, CdSe's r was 0.9 times the measured one, GaAs's 1.4 times, and CuCl's had the wrong sign."}, "notes": ["r is in Voigt's notation, with x, y and z along a, b and c. Symmetry gives the entries that aren't listed, and all change sign in the inverted crystal.", "Each largest value is over all polarisations of the light and directions of the field. The field's sense, which isn't given, is the one that makes r positive, and its parts' signs follow that.", "A field E changes the refractive index n by −n³rE/2.", "The tests that give the known error had no compound of Hg.", "The values leave out spin–orbit coupling.", "The remaining notes are on the crystal's structure and ground state.", "Without spin–orbit coupling, a narrow gap in r²SCAN+rVV10 of a compound of Sb, Te, Hg or Tl can be too wide as well as too narrow."], "values": {"largest_r_pm_per_V": 11.9, "largest_n3r_pm_per_V": 219, "largest_n3r_over_the_permittivity_along_the_field_pm_per_V": 16.6, "of_the_largest_r": {"light_polarised": "at θ = 58° from z and φ = 0° from x", "field": "at θ = 49° from z and φ = 0° from x", "electrons_part_pm_per_V": 5.13, "ions_part_pm_per_V": 6.78, "clamped_permittivity_along_the_field": 13.5, "vibrations_that_give_most": [{"frequency_cm-1": 35, "part_pm_per_V": 3.21, "kinetic_energy": "55% on Se, 28% on Hg and 17% on Mg"}, {"frequency_cm-1": 25, "part_pm_per_V": 1.56, "kinetic_energy": "78% on Hg and 19% on Se"}, {"frequency_cm-1": 64, "part_pm_per_V": 1.33, "kinetic_energy": "54% on Se, 28% on Hg and 18% on Mg"}]}, "of_the_largest_n3r_over_the_permittivity": {"light_polarised": "at θ = 69° from z and φ = 0° from x", "field": "at θ = 30° from z and φ = 0° from x", "refractive_index": 2.656, "r_pm_per_V": 11.6, "electrons_part_pm_per_V": 4.75, "ions_part_pm_per_V": 6.82, "clamped_permittivity_along_the_field": 13.0, "vibrations_that_give_most": [{"frequency_cm-1": 25, "part_pm_per_V": 2.45, "kinetic_energy": "78% on Hg and 19% on Se"}, {"frequency_cm-1": 64, "part_pm_per_V": 2.02, "kinetic_energy": "54% on Se, 28% on Hg and 18% on Mg"}]}, "r_pm_per_V": {"r13": 10.9, "r51": 9.9, "r23": -7.1, "r42": -5.54, "r33": 0.27}, "electrons_parts_pm_per_V": {"r13": 4.27, "r51": 4.71, "r23": -3.88, "r42": -3.92, "r33": -0.41}, "ions_parts_pm_per_V": {"r13": 6.63, "r51": 5.19, "r23": -3.22, "r42": -1.62, "r33": 0.68}, "refractive_indices_for_light_polarised": {"along a": 2.674, "along b": 2.558, "along c": 2.545}}, "structure": {"cell": {"a": 4.28, "b": 8.49, "c": 6.04}, "sites": [["Mg", "2a", 0, 0.1226, 0], ["Hg", "2a", 0, 0.6329, 0.0058], ["Se", "2a", 0, 0.3696, 0.2439], ["Se", "2a", 0, 0.8865, 0.266]], "relaxed_in": "r²SCAN+rVV10", "starting_structure": "a calculated one from the Alexandria database"}, "ground_state": {"method": "r²SCAN+rVV10", "program": "our DFT code", "energy_above_hull_meV_per_atom": 35, "magnetic_order": "none"}, "repeats": [{"of": "the Pockels tensor", "report": ["Pockels effect: not repeated. The semilocal gap is under 1.8 eV, which is too narrow for the k-points that we allow in ABINIT."]}], "notes_on_the_results": {"notes": ["The electrons' response keeps r²SCAN's own gap, which is about 0.9 eV on its k-mesh, though a mesh can miss the band edges. The cell is clamped, as above its acoustic resonances, so the part that a piezoelectric strain adds is left out.", "The product n³r is largest for about the same light and field as r."]}, "run_times": {"this_property": ["Our DFT code, r²SCAN DFPT Raman tensors and χ⁽²⁾ with their ground state (8 atoms, 72 k-points, 350-point k-mesh for the density and further k-points of its own for the field's response): 5.7 min on 16 vCPUs (AMD EPYC).", "Our DFT code, r²SCAN+rVV10 finite-difference Γ-point phonons with their ground state (8 atoms, 108 k-points): 7 s on one H100 GPU.", "Our DFT code, r²SCAN DFPT permittivity and Born charges with their ground state (8 atoms, 108 k-points, 256-point k-mesh for the density and further k-points of its own for the field's response): 4.6 min on 4 vCPUs (Intel Xeon Platinum 8488C).", "Together these used 1.8 vCPU-hours and 7 s of an H100."]}}